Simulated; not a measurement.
{"formula": "LiFePO4", "space_group": "Pnma", "property": "band gap", "method": {"name": "HSE06, without phonons or spin–orbit coupling", "program": "dft", "known_error": "In our tests on 44 magnetic insulators of 3d metals, HSE06 missed the measured gap, mostly an edge of absorption, by 0.7 eV on average, and was usually too wide."}, "notes": ["Excitations within a partly filled d shell can absorb light far below this gap.", "Coordinates of k are in the reciprocal axes of the conventional cell.", "The remaining notes are on the crystal's structure and ground state.", "r²SCAN+U can choose the wrong magnetic order, or give one to a crystal that really has none."], "caution": "The crystal's structure or ground state is in some doubt; see the notes after the results.", "structure": {"cell": {"a": 10.16, "b": 6.158, "c": 4.757}, "sites": [["Li", "4c", 0.2127, 0.25, 0.493], ["Fe", "4a", 0, 0, 0], ["P", "4c", 0.4021, 0.25, 0.9228], ["O", "4c", 0.0449, 0.25, 0.71], ["O", "4c", 0.4111, 0.25, 0.2483], ["O", "8d", 0.1625, 0.5447, 0.3045]], "relaxed_in": "r²SCAN+U (U = 2.5 eV on Fe)", "starting_structure": "a calculated one from the Materials Project"}, "values": {"band_gap_eV": 4.1, "gap_type": "direct", "valence_top_at": "zone-boundary point k = (0, 0.5, 0)", "conduction_bottom_at": "zone-boundary point k = (0, 0.5, 0)", "least_direct_gap_eV": 4.1, "sizes_of_the_largest_moments_within_atomic_spheres_μB": {"Fe": 3.5}}, "measured": ["Measured: ordered moment 3.8 μB (olivine, for Fe, neutron diffraction).", "Measured: ordered moment 4.09 μB (olivine, orthorhombic, for Fe, quoted from earlier work)."], "ground_state": {"method": "r²SCAN+U", "program": "dft", "energy_above_hull_meV_per_atom": 65, "band_gap_eV": 3.37, "magnetic_order": "antiferromagnetic"}, "notes_on_the_results": {"notes": ["The valence bands are as high at Γ, to within 0.01 eV.", "The remaining notes are on the crystal's structure and ground state.", "The crystal lies 65 meV per atom above another structure of this formula, a measured one (COD 4001845) in space group Pnma too but with its atoms arranged differently.", "In rougher runs, whose k-points may differ, another magnetic order lies only 1.6 meV per Fe above the one that is given, and has a gap in r²SCAN+U that is about 0.5 eV narrower."]}, "run_times": {"this_property": ["HSE06 single point with band energies (28 atoms, 16 k-points, bands at 4 k-points, spin-polarised): 76 s on 16 vCPUs (AMD EPYC)."]}}